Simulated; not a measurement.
{"formula": "Nb3Fe8Cu", "space_group": "R3m", "property": "magnetocrystalline anisotropy and orbital moments", "method": {"name": "r²SCAN with spin–orbit coupling, in the projected form, by second variation, summed by tetrahedra, without the spins' canting", "program": "dft", "known_error": "On 20 ferromagnetic metals in our tests, given their measured structures and orders, it had the measured easy direction for 16 and the anisotropy constant within a factor of two for 10, but another order can reverse its sign. r²SCAN has no unique form for spins that can tilt. On 60 random magnets with small cells, in the DFT code but with smearing, older PAW data and coarser k-meshes, the spin–orbit part in its multicollinear form, which we trust less, differed from the projected form's by a median of 21%, and had the other sign for 6."}, "notes": ["The anisotropy field is 2K/M, the magnetic hardness is √(K/μ₀M²), and the bound on the energy product is for a coercivity as large as that field.", "The anisotropy is for 0 K, and includes the dipolar energy. We haven't tested the orbital moments against measurements.", "An element's sites are numbered as they come in the structure.", "The remaining notes are on the crystal's structure and ground state.", "r²SCAN puts the magnetic metals Cr, Fe and Co too low in energy beside many of their compounds, so one that has been made can seem unstable, most of all where that element is among its competing phases.", "r²SCAN can give a metal moments that are too large, or that the real one lacks, and can choose the wrong order."], "structure": {"cell": {"a": 4.811, "c": 23.656}, "sites": [["Nb", "3a", 0, 0, 0], ["Nb", "3a", 0, 0, 0.1271], ["Nb", "3a", 0, 0, 0.5073], ["Fe", "3a", 0, 0, 0.3149], ["Fe", "3a", 0, 0, 0.8146], ["Fe", "9b", 0.1663, 0.8337, 0.3976], ["Fe", "9b", 0.1673, 0.8327, 0.8988], ["Cu", "3a", 0, 0, 0.6281]], "relaxed_in": "r²SCAN", "starting_structure": "a calculated one from the Alexandria database"}, "values": {"anisotropy_constant_MJ_per_m3": 0.16, "anisotropy_energy_meV_per_magnetic_atom": 0.019, "easy_axis": "c", "direction_is_clear_of_the_k_point_error": true, "anisotropy_field_T": 0.34, "magnetic_hardness_parameter": 0.39, "bound_on_the_energy_product_kJ_per_m3": 220, "spin_magnetisation_T": 1.15, "orbital_moments_μB": {"spins along c": {"Nb1": -0.022, "Nb2": -0.001, "Nb3": -0.01, "Fe1": 0.039, "Fe2": 0.045, "Fe3": 0.046, "Fe4": 0.044, "Cu": -0.004}, "spins along a": {"Nb1": -0.025, "Nb2": -0.01, "Nb3": -0.013, "Fe1": 0.045, "Fe2": 0.044, "Fe3": 0.046, "Fe4": 0.045, "Cu": 0.0}}}, "ground_state": {"method": "r²SCAN", "program": "dft", "energy_above_hull_meV_per_atom": 54, "magnetic_order": "ferrimagnetic"}, "notes_on_the_results": {"notes": ["Spin–orbit coupling is added to the collinear state by second variation. In r²SCAN the spin moments within atomic spheres are Nb1 −0.91, Nb2 −0.44, Nb3 −0.58, Fe1 2.32, Fe2 2.53, Fe3 2.38, Fe4 2.39 μB. The magnetic atoms are taken to be those of Fe1, Fe2, Fe3 and Fe4.", "The easy axis is c. Spins at right angles to it, along a, cost 0.0193 meV per magnetic atom more, so K = 0.157 MJ/m³, to within about 0.037 from the k-points and how they are summed.", "In meV per magnetic atom, the energy along a less that along c is made of +0.0130 from spin–orbit coupling in second variation with smearing, +0.0060 from removing the smearing and +0.0003 from the dipolar fields between the atoms (without a sample's shape). Half the change in each element's spin–orbit energy is Nb +0.0199, Fe −0.0161, Cu +0.0103. That splits what two elements cause together equally between them, and would add up to the first part if second order were exact.", "Orbital moments are means over a site's atoms, projected on orthogonalised (Löwdin) atomic orbitals, in second variation, and positive where parallel to the atom's spin.", "The dipolar part is summed over the spin density of the run without spin–orbit coupling. It leaves out each atom's field on itself, taking an atom to be all the points that lie nearest to it. With touching spheres as the atoms, it would be +0.0002 meV per magnetic atom, in place of +0.0003.", "In its projected form, r²SCAN sees the spin density only along the direction that is being tested, so a tilt of the spins away from that direction has no exchange field. Symmetry lets the spins cant when they lie along some of these directions. The projected form leaves out the energy of that canting, which can exceed the whole anisotropy, and reverse its sign.", "The finest k-mesh has 2,048 points. The directions' energies are summed on it by tetrahedra, which have no smearing but converge more slowly with the k-mesh. The density, the spin and orbital moments and the elements' shares have a Gaussian smearing of 0.1 eV. The PAW data and the cutoff, of 561 eV, are the defaults of the DFT code."]}, "run_times": {"this_property": ["r²SCAN single point (12 atoms, 256 k-points, spin-polarised): 1.7 min on 4 vCPUs (Intel Xeon).", "NumPy and SciPy, dipolar sum over the spin density: 13 s on 4 vCPUs (Intel Xeon).", "r²SCAN single point with force-theorem magnetic anisotropy, continued from the converged state (12 atoms, 256 k-points, 2,048-point k-mesh for the non-self-consistent bands, spin-polarised): 16 min on 4 vCPUs (Intel Xeon).", "Together these used 71 vCPU-minutes."]}}